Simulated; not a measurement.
{"series": "Hf0.5Zr0.5O2 with 1 Ca on cation sites and 1 anion vacancy, in a cell of 32 formula units, as a (111) film", "what_changes": "the strain", "about": "These values are gathered from the members' own records, and the series may have further members that aren't given here. A pair of members is compared in the methods that have both. The methods disagree on it if two put it in opposite orders, each by more than any stated margin, and it's otherwise too close to tell if one is within that margin. Signs are counted likewise. A percentage is null where the mean size is within the margin. Agreement between methods doesn't show that they're right.", "quantities": [{"quantity": "the monoclinic (P2₁/c) phase's energy over that of the polar phase in the film's named orientation, in meV per formula unit"}, {"quantity": "the tetragonal (P4₂/nmc) phase's energy over that of the polar phase in the film's named orientation, in meV per formula unit"}, {"quantity": "the best-oriented polar phase's energy over that of the polar phase in the film's named orientation, in meV per formula unit"}, {"quantity": "the polar phase's gap, in eV", "methods_and_checks": ["DFT, from structures that the learned potential PET-MAD proposed. Each semilocal functional has its own relaxations, and any other method is a single point on those of r²SCAN+rVV10. A film is a bulk cell, strained from its own composition's stress-free polar phase. The gap counts a defect's level. The nearest checks against measurements follow. The HSE06 gap, against a film of Hf0.5Zr0.5O2: 6% too high on 1 value (mark 10%). This met our marks."], "agreement": {"margin": 0.03, "all methods": {"on_each_pair's_order": {"agree": 10, "disagree": 0, "too_close_to_tell": 11}}, "r²SCAN against r²SCAN+rVV10": {"on_each_pair's_order": {"agree": 11, "disagree": 0, "too_close_to_tell": 10}, "mean_difference": 0.0614, "mean_absolute_difference_as_percent_of_the_mean_size": 1.5}, "PBEsol against r²SCAN+rVV10": {"on_each_pair's_order": {"agree": 10, "disagree": 0, "too_close_to_tell": 11}, "mean_difference": -0.413, "mean_absolute_difference_as_percent_of_the_mean_size": 10.3}, "LDA against r²SCAN+rVV10": {"on_each_pair's_order": {"agree": 12, "disagree": 0, "too_close_to_tell": 9}, "mean_difference": -0.436, "mean_absolute_difference_as_percent_of_the_mean_size": 10.9}, "HSE06 against r²SCAN+rVV10": {"on_each_pair's_order": {"agree": 11, "disagree": 0, "too_close_to_tell": 10}, "mean_difference": 1.14, "mean_absolute_difference_as_percent_of_the_mean_size": 28.6}}}, {"quantity": "the barrier to uniform reversal by the tetragonal structure, in meV per formula unit"}, {"quantity": "the barrier to uniform reversal across the cation planes, in meV per formula unit"}, {"quantity": "the barrier on the lowest free path found, in meV per formula unit"}, {"quantity": "the polarisation that reverses by the tetragonal structure, in μC/cm²", "methods_and_checks": ["DFT, from structures that the learned potential PET-MAD proposed. Each semilocal functional has its own relaxations, and any other method is a single point on those of r²SCAN+rVV10. A film is a bulk cell, strained from its own composition's stress-free polar phase. The nearest checks against measurements follow, for r²SCAN+rVV10. The polarisation by the tetragonal route, against spontaneous ones inferred from Y-doped HfO2 films: 12% off on 3 values (mark 20%). This met our marks. That polarisation, against √3 times the remanent one of (111) HfO2 films with Ce, Y or Zr: 2.1 times as large on 5 values (mark 20%); the changes are 46% off; 2 of 2 go the right way. This missed our marks. A remanent value counts only the part of a film that is polar and switches."]}, {"quantity": "the polarisation that reverses across the cation planes, in μC/cm²", "methods_and_checks": ["DFT, from structures that the learned potential PET-MAD proposed. Each semilocal functional has its own relaxations, and any other method is a single point on those of r²SCAN+rVV10. A film is a bulk cell, strained from its own composition's stress-free polar phase. The nearest checks against measurements follow, for r²SCAN+rVV10. The polarisation by the tetragonal route, against spontaneous ones inferred from Y-doped HfO2 films: 12% off on 3 values (mark 20%). This met our marks. That polarisation, against √3 times the remanent one of (111) HfO2 films with Ce, Y or Zr: 2.1 times as large on 5 values (mark 20%); the changes are 46% off; 2 of 2 go the right way. This missed our marks. A remanent value counts only the part of a film that is polar and switches."], "agreement": {"margin": 0.3, "all methods": {"on_each_pair's_order": {"agree": 19, "disagree": 0, "too_close_to_tell": 2}}, "PBEsol against r²SCAN+rVV10": {"on_each_pair's_order": {"agree": 19, "disagree": 0, "too_close_to_tell": 2}, "mean_difference": -0.1, "mean_absolute_difference_as_percent_of_the_mean_size": 0.4}, "LDA against r²SCAN+rVV10": {"on_each_pair's_order": {"agree": 19, "disagree": 0, "too_close_to_tell": 2}, "mean_difference": -0.257, "mean_absolute_difference_as_percent_of_the_mean_size": 0.8}, "r²SCAN against r²SCAN+rVV10": {"on_each_pair's_order": {"agree": 13, "disagree": 0, "too_close_to_tell": 2}, "mean_difference": 1.35, "mean_absolute_difference_as_percent_of_the_mean_size": 2.0}}}]}